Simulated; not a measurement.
{"formula": "Mg5Cu6Zn", "space_group": "Immm", "property": "optical response and colour of a metal", "method": {"name": "r²SCAN", "program": "dft", "known_error": "In our tests on 21 metals, its reflectance near 633 nm missed the measured one by 4 percentage points in the median, but by 19 to 28 in copper, TiN and AuAl₂, and in an earlier test by 38 in VN."}, "notes": ["The spectrum is that of independent particles, without local fields or spin–orbit coupling. The free electrons' damping isn't calculated, but taken as 0.1 eV. The transitions between bands are smeared by 0.1 eV, and their lifetimes, which would smooth peaks and dips, are left out.", "A reflectance is a flat surface's at normal incidence, and the colour is that of its mirror reflection in daylight. They and ε are means over polarisations. The film is free-standing and has that mean ε, and the sunlight is AM1.5G. The sphere is far smaller than the wavelength, and a value for a range is a mean over photon energy. The dip is the lowest clear local minimum from 390 to 750 nm, and its place is only rough.", "r²SCAN puts the filled d bands of Cu too high, so any transitions from them begin too low, in a true metal by some tenths of an eV.", "The lowest plasmon is taken as the first energy at which ε₁ rises through zero with an ε₂ under 2, or under 5 if that zero is sharp. The strongest peak of energy loss can lie far higher. Over 8 eV ε₁ often grazes zero, so the plasmon can be many eV wide, and another zero could have counted. Its energy hasn't been tested against measurement."], "values": {"unscreened_plasma_energy_of_free_electrons_eV": 7.33, "least_unscreened_plasma_energy_over_polarisations_eV": 6.65, "polarisation_of_plasmon_and_onset": "along a", "lowest_plasmon_eV": 12.29, "interband_onset_eV": null, "reflectance_percent": {"450 nm": 78, "550 nm": 77, "633 nm": 65, "650 nm": 66}, "permittivity_at_633_nm": {"ε1": -10, "ε2": 20}, "dip_in_reflectance": {"wavelength_nm": 640, "reflectance_percent": 65}, "interband_ε2": {"0.5 eV": 108, "0.75 eV": 34, "1 eV": 17, "1.25 eV": 11, "1.5 eV": 11, "2 eV": 21, "3 eV": 5.6, "5 eV": 3.3}, "plasmonic_quality_−ε1/ε2_at_633_nm": 0.51, "colour_CIELAB": {"L*": 89, "a*": -6, "b*": -3, "C*": 6}, "sunlight_absorbed_by_an_opaque_piece_percent": 20, "daylight_through_a_10_nm_film_percent": 19, "width_of_hyperbolic_range_eV": 0.0, "absorption_of_a_small_sphere_in_water_um2_per_um3": {"400 to 700 nm": 13, "700 to 1350 nm": 3.0}, "mean_interband_ε2_from_800_to_2500_nm": 27}, "structure": {"cell": {"a": 4.373, "b": 6.154, "c": 13.096}, "sites": [["Mg", "2a", 0, 0, 0], ["Mg", "4i", 0, 0, 0.3239], ["Mg", "4j", 0.5, 0, 0.1639], ["Cu", "4h", 0, 0.2223, 0.5], ["Cu", "8l", 0, 0.2662, 0.1572], ["Zn", "2d", 0.5, 0, 0.5]], "relaxed_in": "r²SCAN", "starting_structure": "a calculated one from the Alexandria database"}, "ground_state": {"method": "r²SCAN", "program": "dft", "energy_above_hull_meV_per_atom": 73, "magnetic_order": "none"}, "notes_on_the_results": {"notes": ["The free electrons' plasma energy is 7.33 eV (7.7 along a, 7.6 along b and 6.6 along c). The plasmon is given for light polarised along a, where the crystal conducts best. With the transitions between bands, the lowest plasmon lies at 12.29 eV, where that polarisation's ε₁ rises through zero and ε₂, with the free electrons' part, is 0.81.", "Up to 8 eV, the mean ε₂ of the transitions between bands has a local peak of 23 at 2.1 eV. For light polarised along a, the ε₂ of the transitions between bands is already over 1 at 0.3 eV, the lowest energy that is looked at, so no onset is given. A clear window, in which it stays under 1 just above the plasmon, is looked for only where the plasmon lies under 5 eV.", "At 633 nm, depending on the polarisation, it reflects 62% along a, 65% along b and 69% along c, a contrast of 6 points by the unrounded values.", "Between 0.5 and 5 eV, a small sphere of it in water absorbs with its most prominent peak at 1.88 eV, where its cross-section for each volume is 9.6 μm² per μm³ and ε is −8.7 + 17i for the polarisation that absorbs most. By 5 eV that cross-section has risen further, to 159. The sphere's plasmon needs ε₁ near −3.5 and a small ε₂."]}, "run_times": {"this_property": ["r²SCAN single point with independent-particle optics (12 atoms, 320 k-points, 160-point k-mesh for the optics, 145 bands, k·p interpolation between the k-points): 1.7 min on 4 vCPUs (AMD EPYC)."]}}